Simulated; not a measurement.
{"formula": "K2PbIn2O6", "space_group": "C2/m", "property": "refractive index and optical absorption", "method": {"name": "r²SCAN by independent particles, moved to HSE06's gap, without excitons, local fields, phonons or spin–orbit coupling", "program": "dft", "known_error": "In our tests on 54 crystals with direct gaps over 1.2 eV, it missed the refractive index measured below the gap by 3% on average, while Abbe numbers were about a quarter too high, and absorption near the edge was often only half the measured."}, "notes": ["If p, d or f levels of Pb form a band edge, spin–orbit coupling mixes them, which can brighten a weak or forbidden transition, though not one that parity forbids, and can shrink the spread between polarisations.", "The onsets share the error of HSE06's gap. In our tests on 31 oxides and halides of Zn, Cd, Ga, In, Ge, Sn or Sb, HSE06's gap was nearly always narrower than the measured one, by 0.55 eV on average.", "The remaining notes are on the crystal's structure and ground state.", "The gap of an oxide of Zn, Cd, In or tetravalent Sn in r²SCAN is often half the real one."], "structure": {"cell": {"a": 5.709, "b": 9.872, "c": 6.564, "beta": 107.15}, "sites": [["K", "4g", 0, 0.169, 0], ["Pb", "2c", 0, 0, 0.5], ["In", "4h", 0, 0.3347, 0.5], ["O", "4i", 0.2693, 0, 0.3219], ["O", "8j", 0.225, 0.1687, 0.6788]], "relaxed_in": "r²SCAN", "starting_structure": "a calculated one from the Alexandria database"}, "values": {"refractive_index_at_long_wavelengths": 1.89, "electronic_permittivity": 3.56, "refractive_index_at_589_nm": 1.94, "refractive_index_at_589_nm_by_polarisation": {"perpendicular to the ab plane": 1.86, "along a": 1.98, "along b": 1.99}, "birefringence_at_long_wavelengths": 0.116, "birefringence_at_589_nm": 0.128, "abbe_number": 20, "onset_of_direct_absorption_at_1_per_μm_eV": 3.56, "onset_above_band_gap_eV": 0.44, "onset_of_direct_absorption_at_10_per_μm_eV": 4.04, "direct_absorption_at_589_nm_per_μm": 0, "efficiency_of_an_ideal_solar_cell_0.5_μm_thick_by_direct_absorption_percent": 1.2}, "ground_state": {"method": "r²SCAN", "program": "dft", "energy_above_hull_meV_per_atom": 0, "magnetic_order": "none"}, "notes_on_the_results": {"notes": ["Every transition is moved up by 0.90 eV, which makes the least direct gap 3.19 eV, as in HSE06. The band gap in HSE06 is 3.12 eV, and without phonons nothing is absorbed between the two.", "The transition across r²SCAN's least direct gap, at Γ, is forbidden or nearly so: its Kane energy 2|p|²/m is under 0.01 eV. The first transition at that point whose mean Kane energy is 1 eV or more lies 0.48 eV higher.", "Direct absorption that is under 1 per μm, but can still matter in a thick piece, begins at the least direct gap of 3.19 eV.", "Some polarisation reaches 1 per μm at 3.51 eV, and at 3.65 eV all of them do, a spread of 0.14 eV. The first polarisation lies perpendicular to the bc plane and the last at 4° from c, 88° apart.", "Up to 10 eV, the mean ε₂, smoothed by 0.1 eV, has peaks of 2.6 at 5.0 eV, 1.7 at 5.8 eV, 3.4 at 6.9 eV and 3.8 at 8.7 eV.", "Sunlight (AM1.5G) offers 1.3 mA/cm² above the band gap of 3.12 eV, of which a film 500 nm thick on a mirror, with no reflection at its front, absorbs 0.5 by direct transitions. With only the radiative loss of a perfect absorber with that gap, a film's efficiency would be 1.2%."]}, "run_times": {"this_property": ["HSE06 single point with band energies (11 atoms, 63 k-points, bands at 6 k-points): 20 s on 16 vCPUs (Intel Xeon 6975P-C).", "r²SCAN single point with independent-particle optics (11 atoms, 100 k-points, 84 bands, k·p interpolation between the k-points): 41 s on 4 vCPUs (Intel Xeon).", "r²SCAN single point with independent-particle optics (11 atoms, 100 k-points, 1 k-point for the optics, 17 empty bands): 19 s on 4 vCPUs (Intel Xeon).", "Together these used 9.3 vCPU-minutes."]}}